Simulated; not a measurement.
{"formula": "Pd2AuZn9", "space_group": "P4/mmm", "property": "electric field gradients and quadrupole couplings", "method": {"name": "r²SCAN", "program": "dft", "known_error": "In our tests on 74 crystals, 83 quadrupole couplings of various elements lay typically 10% from the measured ones, and within 25% four times in five, though small ones can be far off."}, "notes": ["Spin–orbit coupling is left out, which can move the gradients at and beside Au. In our tests it moved some heavy elements' by next to nothing, and Bi's in Bi₂Se₃ by over half."], "caution": "Some of these results are doubtful; see the notes after them.", "values": {"sites": null}, "structure": {"cell": {"a": 3.876, "c": 11.324}, "sites": [["Pd", "2g", 0, 0, 0.3378], ["Au", "1a", 0, 0, 0], ["Zn", "1c", 0.5, 0.5, 0], ["Zn", "2e", 0, 0.5, 0.5], ["Zn", "2h", 0.5, 0.5, 0.335], ["Zn", "4i", 0, 0.5, 0.1726]], "relaxed_in": "r²SCAN", "starting_structure": "a calculated one from the Alexandria database"}, "ground_state": {"method": "r²SCAN", "program": "dft", "energy_above_hull_meV_per_atom": 28, "magnetic_order": "none"}, "notes_on_the_results": {"notes": ["The gradients are for atoms at rest. Vzz is the tensor's principal value of largest size, in 10²¹ V/m², and η its asymmetry. C_Q is the size of eQVzz/h, for ¹⁹⁷Au, which has spin 3/2 and Q = +547 mb (Stone, IAEA, INDC(NDS)-0833, 2021). A site's number counts its element's sites in the structure's order. None is given as a value, since a gradient at Au didn't settle.", "The gradient at Au didn't settle, since its Vzz of about +1.87 changes by 0.58 on a coarser mesh of k-points.", "Vzz at other sites: Pd +0.42, Zn1 +0.88, Zn2 +2.21, Zn3 +2.16, Zn4 +1.15. Vzz at Pd is unsure, since it changes much with the k-points.", "At another element's site that isn't called unsure, a coarser mesh of k-points may change the gradient by up to a quarter, or by 0.04 × 10²¹ V/m² where it is small."]}, "run_times": {"this_property": ["r²SCAN single point with electric field gradients (12 atoms, 1,024 k-points, 800 eV cutoff): 36 s on 16 vCPUs (AMD EPYC).", "r²SCAN single point with electric field gradients (12 atoms, 486 k-points, 800 eV cutoff): 81 s on 4 vCPUs (AMD EPYC).", "Together these used 15 vCPU-minutes."]}}